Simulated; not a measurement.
{"material": "P4/mmm SrNb₄O₆(001) on Fm-3m CoSi₂(110)", "family": "joints between two conductors", "design": {"substrate": "CoSi2", "film": "SrNb4O6", "fit": 1}, "method": "One abrupt interface between two stoichiometric slabs in vacuum, at 0 K, with the film strained to the substrate. Indices are on the axes of each space group's standard setting. Each crystal was relaxed beforehand in r²SCAN+rVV10 in VASP. The learned potential PET-MAD ranked its faces and endings, and with D3 chose the arrangement, and but for magnetic metals and some other magnets set the film's thinning and inner displacements and each slab's far face, which DFT holds as they are. r²SCAN+rVV10 in our DFT code (PAW, 480 eV, dipole correction) relaxed up to 6 Å on each side of the interface, and the same atoms of each slab alone, for up to three pairs of endings. The values are those of the pair with the highest work of separation less the cost of its two cuts, which is the potential's less what the bare slabs gain in DFT.", "check_against_measurements": {"summary": "The works were compared with published values for 30 pairs. The 6 pairs of solid elements, whose values rest on estimated surface energies, were 0.27 J/m² off (root mean square), but the 24 of a metal on a carbide, nitride or boride, mostly measured as liquid drops and then raised by 28% (the median by which the solid metals' calculated surface energies exceed their liquids' measured surface tensions), were 1.3 J/m² too high on average, and their differences hardly beat predicting none (1.15 against 1.26 J/m²). The work functions of 41 faces, nearly all of elements, were 0.31 eV off, and 0.11 eV too low on average. Works between other compounds, and the distance, are unchecked. About a fifth of the library was added after this comparison: most of its magnets, ordered alloys and semimetals, every crystal of over 24 atoms, and those with Pr, Nd or a noble gas.", "properties": {"work of separation": {"bar": "missed, with an error in a change of 1.18 J/m², against a bar of 0.45 and 1.44 for predicting no change", "least_change_taken_as_resolved": "1.45 J/m²"}, "contact potential": {"bar": "missed, with an error in a change of 0.41 eV, against a bar of 0.30 and 0.82 for predicting no change", "least_change_taken_as_resolved": "0.45 eV"}}}, "warnings": ["Nothing tests how far the two crystals would react in time, or whether this interface could be grown. Other faces, endings or oxygen contents can give very different values."], "substrate": {"formula": "CoSi2", "space_group": "Fm-3m", "lattice_lengths_A": [5.308, 5.308, 5.308], "face": "(110)", "cells_in_the_ending": 1, "outer_planes_before_relaxing": "CoSi₂, CoSi₂ at 1.9 Å", "on_the_relaxed_bare_face": "each element's outermost atom lies at a depth of 0.0 Å for Co and 0.1 Å for Si", "bare_work_function_eV": 5.01}, "film": {"formula": "SrNb4O6", "space_group": "P4/mmm", "lattice_lengths_A": [4.162, 4.162, 16.19], "face": "(001)", "cells_in_the_ending": 1, "outer_planes_before_relaxing": "SrO, NbO₂ at 2.0 Å", "on_the_relaxed_bare_face": "each element's outermost atom lies at a depth of 0.0 Å for O, 0.2 Å for Sr and 1.9 Å for Nb", "note": "The lattice lengths are the unstrained crystal's, and the bare levels the strained film's.", "bare_work_function_eV": 2.04}, "fit": "6 cells of SrNb₄O₆(001) on 5 of CoSi₂(110), with [120] along [1-11], in 99.6 Å² and 237 atoms; the film is strained by +0.8% and −4.9% in the plane and +1.3% along its normal", "values": {"work_of_separation_J_per_m2": 1.49, "shortest_distance_across_A": 3.02, "contact_potential_eV": -2.98}, "standard_errors": {}, "definitions": {"work_of_separation_J_per_m2": "The energy to part the interface into two relaxed slabs, with the film still strained.", "shortest_distance_across_A": "The shortest distance between an atom of the substrate and one of the film.", "contact_potential_eV": "The film's work function less the substrate's, on the bare faces that join."}, "search": ["the learned potential PET-MAD, with D3's dispersion, relaxed 32 placings of 2 pairs of endings, and has a work of separation of 1.56 J/m² for this one", "CoSi₂ ends, before relaxing and in one cell of its face, in CoSi₂, CoSi₂ at 1.9 Å", "SrNb₄O₆ ends, before relaxing and in one cell of its face, in SrO, NbO₂ at 2.0 Å"], "other_endings": ["in the same DFT with SrNb₄O₆ ending in NbO₂, Nb₂O at 2.2 Å, which ranks 0.08 J/m² behind: contact potential −2.21 eV and work of separation 1.42 J/m², with a bare work function of 2.81 eV for SrNb₄O₆ and Nb–Co nearest across (its joined cell's furthest atom, of Nb, moved 0.62 Å; less sure, for an unsettled relaxation)"], "bonding": "shortest distance across 3.02 Å (O–Co, the film's atom first); contacts within 1.17 times their covalent radii and 0.7 Å of both atoms' shortest: Sr–Co 7.0 per nm² at 3.11–3.66 Å, Sr–Si 10.0 per nm² at 3.22–3.53 Å", "structure": {"cell_A": [[-7.507, 5.308, 0.0], [-3.753, -10.616, 0.0], [0.0, 0.0, 43.2]], "symbols": "Co Si Si Co Si Si Co Si Si Co Si Si Co Si Si Co Si Si Co Si Si Co Si Si Co Si Si Co Si Si Co Si Si Co Si Si Co Si Si Co Si Si Co Si Si Co Si Si Co Si Si Co Si Si Co Si Si Co Si Si Co Si Si Co Si Si Co Si Si Co Si Si Co Si Si Co Si Si Co Si Si Co Si Si Co Si Si Co Si Si Co Si Si Co Si Si Co Si Si Co Si Si Co Si Si O O Nb Nb Nb O Nb O O O Nb Nb Nb O O Sr O Nb O O O Sr O O Nb Nb Nb O Nb O O O Nb Nb Nb O O Sr O Nb O O O Sr O O Nb Nb Nb O Nb O O O Nb Nb Nb O O Sr O Nb O O O Sr O O Nb Nb Nb O Nb O O O Nb Nb Nb O O Sr O Nb O O O Sr O O Nb Nb Nb O Nb O O O Nb Nb Nb O O Sr O Nb O O O Sr O O Nb Nb Nb O Nb O O O Nb Nb Nb O O Sr O Nb O O O Sr", "substrate_atoms": 105, "positions_from_the_learned_potential_A": [[-7.51, -5.3, 7.23], [-5.63, -4.03, 7.3], [-5.63, -1.28, 7.29], [-5.63, -2.65, 9.1], [-7.51, -1.32, 9.07], [-7.51, -3.99, 9.07], [-7.51, -5.31, 10.94], [-5.63, -3.98, 10.97], [-5.63, -1.32, 10.97], [-5.63, -2.65, 12.82], [-7.51, -1.33, 12.82], [-7.51, -3.98, 12.82], [-7.51, -5.31, 14.7], [-5.64, -3.98, 14.68], [-5.63, -1.31, 14.67], [-5.64, -2.64, 16.52], [-7.51, -1.32, 16.61], [-7.51, -3.98, 16.58], [-7.5, -5.3, 18.42], [-5.62, -3.98, 18.41], [-5.62, -1.36, 18.43], [-7.51, 0.0, 7.23], [-5.63, 1.28, 7.3], [-9.39, -6.58, 7.29], [-5.63, 2.66, 9.1], [-7.51, 3.99, 9.07], [-7.51, 1.32, 9.07], [-7.51, 0.0, 10.94], [-5.63, 1.33, 10.97], [-9.38, -6.63, 10.97], [-5.63, 2.65, 12.82], [-7.51, 3.98, 12.82], [-7.51, 1.33, 12.82], [-7.51, -0.0, 14.73], [-5.63, 1.31, 14.67], [-9.38, -6.63, 14.68], [-5.63, 2.63, 16.53], [-7.5, 3.97, 16.56], [-7.5, 1.3, 16.61], [-7.51, -0.02, 18.49], [-5.6, 1.29, 18.39], [-9.35, -6.63, 18.4], [-3.76, -5.3, 7.23], [-1.88, -4.03, 7.3], [-1.88, -1.28, 7.29], [-1.88, -2.65, 9.1], [-3.75, -1.32, 9.07], [-3.75, -3.99, 9.07], [-3.76, -5.31, 10.94], [-1.88, -3.98, 10.97], [-1.88, -1.32, 10.97], [-1.88, -2.65, 12.82], [-3.75, -1.33, 12.82], [-3.75, -3.98, 12.82], [-3.76, -5.3, 14.69], [-1.87, -3.99, 14.67], [-1.87, -1.32, 14.68], [-1.87, -2.67, 16.52], [-3.75, -1.34, 16.56], [-3.76, -3.97, 16.55], [-3.76, -5.3, 18.36], [-1.88, -3.98, 18.37], [-1.87, -1.32, 18.41], [-3.76, 0.0, 7.23], [-1.88, 1.28, 7.3], [-5.63, -6.58, 7.29], [-5.63, -7.96, 9.1], [-7.51, -6.62, 9.07], [-3.75, 1.32, 9.07], [-3.76, 0.0, 10.94], [-1.88, 1.33, 10.97], [-5.63, -6.63, 10.97], [-5.63, -7.96, 12.82], [-7.51, -6.63, 12.82], [-3.75, 1.33, 12.82], [-3.76, -0.01, 14.69], [-1.87, 1.3, 14.66], [-5.63, -6.61, 14.66], [-5.63, -7.96, 16.48], [-7.51, -6.63, 16.57], [-3.75, 1.32, 16.56], [-3.73, -0.03, 18.37], [-1.88, 1.32, 18.31], [-5.63, -6.62, 18.33], [-0.0, 0.0, 7.23], [-9.39, -4.03, 7.3], [-9.39, -1.28, 7.29], [-9.38, -2.65, 9.1], [-3.75, -6.62, 9.07], [-3.75, -9.29, 9.07], [-0.0, 0.0, 10.94], [-9.38, -3.98, 10.97], [-9.38, -1.32, 10.97], [-9.38, -2.65, 12.82], [-3.75, -6.63, 12.82], [-3.75, -9.29, 12.82], [-7.5, 5.3, 14.7], [-9.38, -3.99, 14.68], [-9.38, -1.32, 14.68], [-9.38, -2.66, 16.53], [-3.75, -6.64, 16.55], [-3.75, -9.3, 16.57], [-7.51, 5.28, 18.39], [-9.41, -4.01, 18.41], [-9.42, -1.32, 18.38], [-9.59, -1.1, 35.94], [-10.52, -3.76, 35.97], [-3.95, -7.3, 35.83], [-9.59, -1.11, 33.91], [-10.52, -3.77, 33.89], [-8.64, -2.88, 33.7], [-3.95, -7.3, 31.68], [-9.59, -1.11, 31.68], [-10.52, -3.76, 31.68], [-8.65, -2.88, 29.62], [-9.58, -1.11, 29.53], [-10.52, -3.76, 29.53], [-3.96, -7.3, 27.55], [-9.59, -1.11, 27.39], [-10.52, -3.76, 27.39], [-8.59, -2.83, 25.48], [-3.78, -7.41, 25.49], [-3.89, -7.2, 23.54], [-9.65, -0.99, 23.5], [-10.55, -3.72, 23.37], [-4.37, -7.14, 21.71], [-7.68, -2.61, 20.87], [-7.71, 4.21, 35.94], [-8.65, 1.55, 35.97], [-2.07, -1.99, 35.83], [-7.71, 4.2, 33.91], [-8.64, 1.54, 33.89], [-6.77, 2.43, 33.7], [-2.08, -1.99, 31.68], [-7.71, 4.2, 31.68], [-8.64, 1.54, 31.68], [-6.77, 2.43, 29.62], [-7.71, 4.2, 29.53], [-8.65, 1.54, 29.53], [-2.08, -1.99, 27.55], [-7.71, 4.2, 27.39], [-8.65, 1.54, 27.39], [-6.65, 2.47, 25.44], [-2.23, -2.08, 25.49], [-1.97, -1.92, 23.55], [-7.79, 4.28, 23.73], [-8.49, 1.63, 23.66], [-2.16, -2.14, 21.66], [-7.3, 2.54, 20.94], [-5.83, -8.18, 35.94], [-3.02, -0.22, 35.97], [-3.95, 1.55, 35.83], [-5.83, -8.19, 33.91], [-3.01, -0.23, 33.89], [-1.14, 0.66, 33.7], [-3.95, 1.54, 31.68], [-5.83, -8.18, 31.68], [-3.01, -0.22, 31.68], [-1.14, 0.66, 29.62], [-5.83, -8.18, 29.53], [-3.02, -0.23, 29.53], [-3.96, 1.54, 27.55], [-5.83, -8.19, 27.39], [-3.02, -0.22, 27.39], [-1.02, 0.72, 25.51], [-4.14, 1.48, 25.45], [-3.83, 1.65, 23.49], [-5.8, -8.18, 23.87], [-3.06, -0.26, 23.61], [-3.41, 1.55, 21.65], [-4.52, -9.6, 21.28], [-7.71, -4.64, 35.94], [-4.89, 3.32, 35.97], [-9.58, -5.53, 35.83], [-7.71, -4.65, 33.91], [-4.89, 3.31, 33.89], [-6.77, -6.42, 33.7], [-9.58, -5.53, 31.68], [-7.71, -4.65, 31.68], [-4.89, 3.31, 31.68], [-6.77, -6.42, 29.62], [-7.71, -4.65, 29.53], [-4.89, 3.31, 29.53], [-9.59, -5.53, 27.55], [-7.71, -4.65, 27.39], [-4.89, 3.31, 27.39], [-6.77, -6.34, 25.5], [-9.56, -5.5, 25.39], [-9.52, -5.44, 23.38], [-7.77, -4.56, 23.28], [-8.45, -7.21, 23.53], [-9.97, -5.9, 21.64], [-6.79, -6.45, 21.34], [-3.96, -2.87, 35.94], [-4.89, -5.53, 35.97], [-5.83, -3.76, 35.83], [-3.96, -2.88, 33.91], [-4.89, -5.54, 33.89], [-3.01, -4.65, 33.7], [-5.83, -3.76, 31.68], [-3.96, -2.88, 31.68], [-4.89, -5.53, 31.68], [-3.02, -4.65, 29.62], [-3.95, -2.88, 29.53], [-4.89, -5.53, 29.53], [-5.83, -3.76, 27.55], [-3.96, -2.88, 27.39], [-4.89, -5.53, 27.39], [-2.87, -4.63, 25.47], [-6.11, -3.65, 25.39], [-5.72, -3.7, 23.45], [-3.96, -2.91, 23.58], [-4.88, -5.5, 23.88], [-5.66, -4.12, 21.61], [-3.08, -4.77, 21.35], [-5.83, 0.67, 35.94], [-6.77, -1.99, 35.97], [-7.7, -0.22, 35.83], [-5.83, 0.66, 33.91], [-6.77, -2.0, 33.89], [-4.89, -1.11, 33.7], [-7.71, -0.23, 31.68], [-5.83, 0.66, 31.68], [-6.77, -1.99, 31.68], [-4.89, -1.11, 29.62], [-5.83, 0.66, 29.53], [-6.77, -2.0, 29.53], [-7.71, -0.22, 27.55], [-5.83, 0.66, 27.39], [-6.77, -1.99, 27.39], [-4.82, -1.08, 25.51], [-7.62, -0.35, 25.34], [-7.57, -0.12, 23.34], [-5.77, 0.74, 23.27], [-6.65, -1.93, 23.15], [-8.01, -0.05, 21.51], [-4.29, -0.8, 21.35]], "relaxed_positions_A": [[-7.51, -5.3, 7.23], [-5.63, -4.03, 7.3], [-5.63, -1.28, 7.29], [-5.63, -2.65, 9.1], [-7.51, -1.32, 9.07], [-7.51, -3.99, 9.07], [-7.51, -5.31, 10.94], [-5.63, -3.98, 10.97], [-5.63, -1.32, 10.97], [-5.63, -2.65, 12.82], [-7.51, -1.33, 12.82], [-7.51, -3.98, 12.82], [-7.51, -5.31, 14.71], [-5.64, -3.97, 14.71], [-5.63, -1.33, 14.7], [-5.64, -2.64, 16.56], [-7.52, -1.3, 16.65], [-7.51, -3.98, 16.6], [-7.51, -5.29, 18.47], [-5.63, -3.95, 18.44], [-5.64, -1.37, 18.47], [-7.51, 0.0, 7.23], [-5.63, 1.28, 7.3], [-9.39, -6.58, 7.29], [-5.63, 2.66, 9.1], [-7.51, 3.99, 9.07], [-7.51, 1.32, 9.07], [-7.51, 0.0, 10.94], [-5.63, 1.33, 10.97], [-9.38, -6.63, 10.97], [-5.63, 2.65, 12.82], [-7.51, 3.98, 12.82], [-7.51, 1.33, 12.82], [-7.51, -0.0, 14.73], [-5.64, 1.33, 14.7], [-9.38, -6.64, 14.71], [-5.63, 2.64, 16.55], [-7.51, 3.98, 16.59], [-7.5, 1.29, 16.65], [-7.52, -0.0, 18.57], [-5.61, 1.35, 18.45], [-9.36, -6.67, 18.43], [-3.76, -5.3, 7.23], [-1.88, -4.03, 7.3], [-1.88, -1.28, 7.29], [-1.88, -2.65, 9.1], [-3.75, -1.32, 9.07], [-3.75, -3.99, 9.07], [-3.76, -5.31, 10.94], [-1.88, -3.98, 10.97], [-1.88, -1.32, 10.97], [-1.88, -2.65, 12.82], [-3.75, -1.33, 12.82], [-3.75, -3.98, 12.82], [-3.75, -5.3, 14.7], [-1.88, -3.98, 14.7], [-1.87, -1.33, 14.71], [-1.88, -2.66, 16.56], [-3.76, -1.32, 16.59], [-3.76, -3.98, 16.59], [-3.77, -5.29, 18.43], [-1.89, -3.95, 18.41], [-1.87, -1.35, 18.45], [-3.76, 0.0, 7.23], [-1.88, 1.28, 7.3], [-5.63, -6.58, 7.29], [-5.63, -7.96, 9.1], [-7.51, -6.62, 9.07], [-3.75, 1.32, 9.07], [-3.76, 0.0, 10.94], [-1.88, 1.33, 10.97], [-5.63, -6.63, 10.97], [-5.63, -7.96, 12.82], [-7.51, -6.63, 12.82], [-3.75, 1.33, 12.82], [-3.76, -0.0, 14.71], [-1.88, 1.32, 14.69], [-5.63, -6.63, 14.69], [-5.63, -7.96, 16.52], [-7.52, -6.62, 16.6], [-3.76, 1.32, 16.59], [-3.74, -0.02, 18.43], [-1.88, 1.35, 18.36], [-5.64, -6.65, 18.37], [-0.0, 0.0, 7.23], [-9.39, -4.03, 7.3], [-9.39, -1.28, 7.29], [-9.38, -2.65, 9.1], [-3.75, -6.62, 9.07], [-3.75, -9.29, 9.07], [-0.0, 0.0, 10.94], [-9.38, -3.98, 10.97], [-9.38, -1.32, 10.97], [-9.38, -2.65, 12.82], [-3.75, -6.63, 12.82], [-3.75, -9.29, 12.82], [-7.5, 5.31, 14.71], [-9.38, -3.97, 14.71], [-9.38, -1.33, 14.71], [-9.38, -2.65, 16.56], [-3.75, -6.63, 16.59], [-3.75, -9.3, 16.6], [-7.51, 5.28, 18.46], [-9.4, -3.97, 18.45], [-9.44, -1.36, 18.44], [-9.58, -1.1, 35.99], [-10.51, -3.76, 36.02], [-3.94, -7.29, 35.87], [-9.58, -1.1, 33.95], [-10.51, -3.76, 33.93], [-8.64, -2.87, 33.74], [-3.95, -7.3, 31.73], [-9.58, -1.1, 31.73], [-10.51, -3.76, 31.73], [-8.64, -2.87, 29.66], [-9.58, -1.1, 29.57], [-10.51, -3.76, 29.58], [-3.95, -7.29, 27.59], [-9.58, -1.1, 27.43], [-10.51, -3.76, 27.43], [-8.59, -2.84, 25.48], [-3.8, -7.38, 25.54], [-3.89, -7.22, 23.57], [-9.6, -1.03, 23.56], [-10.53, -3.73, 23.45], [-4.33, -7.13, 21.74], [-7.71, -2.61, 20.96], [-7.7, 4.21, 35.99], [-8.64, 1.55, 36.02], [-2.06, -1.98, 35.87], [-7.7, 4.21, 33.95], [-8.63, 1.55, 33.93], [-6.76, 2.44, 33.74], [-2.07, -1.99, 31.73], [-7.7, 4.21, 31.73], [-8.64, 1.55, 31.73], [-6.76, 2.44, 29.66], [-7.7, 4.21, 29.57], [-8.64, 1.55, 29.58], [-2.07, -1.99, 27.59], [-7.7, 4.21, 27.43], [-8.64, 1.55, 27.43], [-6.66, 2.46, 25.46], [-2.19, -2.04, 25.54], [-1.98, -1.95, 23.59], [-7.74, 4.24, 23.74], [-8.52, 1.61, 23.71], [-2.13, -2.12, 21.69], [-7.25, 2.54, 21.07], [-5.82, -8.17, 35.99], [-3.01, -0.22, 36.02], [-3.94, 1.56, 35.87], [-5.82, -8.18, 33.95], [-3.0, -0.22, 33.93], [-1.13, 0.67, 33.74], [-3.95, 1.55, 31.73], [-5.82, -8.18, 31.73], [-3.01, -0.22, 31.73], [-1.13, 0.67, 29.66], [-5.82, -8.18, 29.57], [-3.01, -0.22, 29.58], [-3.95, 1.55, 27.59], [-5.82, -8.18, 27.43], [-3.01, -0.22, 27.43], [-1.05, 0.71, 25.52], [-4.06, 1.5, 25.51], [-3.86, 1.62, 23.52], [-5.79, -8.16, 23.86], [-3.0, -0.23, 23.65], [-3.46, 1.55, 21.68], [-4.58, -9.63, 21.39], [-7.7, -4.63, 35.99], [-4.88, 3.32, 36.02], [-9.57, -5.52, 35.87], [-7.7, -4.64, 33.95], [-4.88, 3.32, 33.93], [-6.76, -6.41, 33.74], [-9.58, -5.53, 31.73], [-7.7, -4.64, 31.73], [-4.88, 3.32, 31.73], [-6.76, -6.41, 29.66], [-7.7, -4.64, 29.57], [-4.88, 3.32, 29.58], [-9.58, -5.53, 27.59], [-7.7, -4.64, 27.43], [-4.88, 3.32, 27.43], [-6.77, -6.35, 25.5], [-9.57, -5.49, 25.46], [-9.52, -5.47, 23.43], [-7.73, -4.61, 23.42], [-8.51, -7.24, 23.58], [-9.93, -5.82, 21.66], [-6.77, -6.46, 21.4], [-3.95, -2.86, 35.99], [-4.88, -5.52, 36.02], [-5.82, -3.75, 35.87], [-3.95, -2.87, 33.95], [-4.88, -5.53, 33.93], [-3.01, -4.64, 33.74], [-5.82, -3.76, 31.73], [-3.95, -2.87, 31.73], [-4.88, -5.53, 31.73], [-3.01, -4.64, 29.66], [-3.95, -2.87, 29.57], [-4.88, -5.53, 29.58], [-5.82, -3.76, 27.59], [-3.95, -2.87, 27.43], [-4.88, -5.53, 27.43], [-2.89, -4.63, 25.5], [-6.03, -3.63, 25.47], [-5.73, -3.72, 23.49], [-3.94, -2.89, 23.61], [-4.83, -5.48, 23.9], [-5.69, -4.1, 21.65], [-3.08, -4.76, 21.41], [-5.82, 0.67, 35.99], [-6.76, -1.99, 36.02], [-7.69, -0.21, 35.87], [-5.82, 0.67, 33.95], [-6.76, -1.99, 33.93], [-4.88, -1.1, 33.74], [-7.7, -0.22, 31.73], [-5.82, 0.67, 31.73], [-6.76, -1.99, 31.73], [-4.89, -1.1, 29.66], [-5.82, 0.67, 29.57], [-6.76, -1.99, 29.58], [-7.7, -0.22, 27.59], [-5.82, 0.67, 27.43], [-6.76, -1.99, 27.43], [-4.83, -1.08, 25.52], [-7.61, -0.31, 25.43], [-7.61, -0.15, 23.4], [-5.76, 0.7, 23.38], [-6.68, -1.95, 23.24], [-7.96, -0.04, 21.56], [-4.29, -0.85, 21.4]], "largest_force_eV_per_A": 0.026}, "run_times": ["structure search with the learned potential PET-MAD and D3 (237 atoms): 892 s on 16 vCPUs (AMD EPYC).", "r²SCAN+rVV10 relaxation of a slab in our DFT code, 2 runs (105 to 237 atoms): 74 to 955 s each on 16 vCPUs (AMD EPYC, Intel Xeon).", "r²SCAN+rVV10 single point of a slab in our DFT code (237 atoms): 440 s on 60 vCPUs (Intel Xeon).", "r²SCAN+rVV10 single point of a slab in our DFT code (105 atoms): 104 s on 16 vCPUs (AMD EPYC).", "r²SCAN+rVV10 relaxation of a slab in our DFT code, 5 runs (132 to 237 atoms): 1,008 to 7,735 s each on 16 vCPUs (Intel Xeon).", "r²SCAN+rVV10 single point of a slab in our DFT code, 2 runs (132 atoms): 873 to 1,169 s each on 16 vCPUs (Intel Xeon).", "r²SCAN+rVV10 single point of a slab in our DFT code (237 atoms): 2,155 s on 60 vCPUs (Intel Xeon)."]}